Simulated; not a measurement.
{"formula": "C16H16CdO10S", "space_group": "C2", "property": "Bader charges", "method": {"name": "r²SCAN+rVV10, with Bader's analysis of the density", "program": "our DFT code", "known_error": "In our tests on over 100 crystals, our DFT code's and VASP's mean charges of an element differed by 0.01 e in the median, and by about 0.3 e at most, in perchlorates, where our DFT code's match a calculation with all the electrons."}, "notes": ["Sites are numbered by element in the order of the structure's list, and are given only where an element's atoms differ by 0.05 e or more.", "A Bader charge is not an oxidation state: in a salt it's usually smaller, and in an alloy it also counts how the atoms share the space.", "Our own script averages the atoms' charges, and gives any maximum of the density on a bond between two like atoms of a non-metal or metalloid to those atoms.", "The remaining notes are on the crystal's structure and ground state.", "The gap in r²SCAN+rVV10 is typically 20 to 30% too narrow, by our tests."], "values": {"mean_charges_e": {"Cd": 1.4, "H": 0.23, "C": 0.31, "O": -1.27, "S": 2.67}, "charges_of_unlike_sites_e": {"H1": 0.65, "H2": 0.08, "H3": 0.07, "H4": 0.65, "H5": 0.09, "H6": 0.09, "H7": 0.09, "H8": 0.12, "C1": 0.0, "C2": -0.22, "C3": -0.01, "C4": 1.71, "C5": 0.0, "C6": 0.49, "C7": 0.01, "C8": 0.47, "O1": -1.25, "O2": -1.27, "O3": -1.38, "O4": -1.26, "O5": -1.16}, "mean_basin_volumes_Å3": {"Cd": 15.7, "H": 5.1, "C": 9.4, "O": 16.2, "S": 6.9}}, "structure": {"cell": {"a": 11.916, "b": 5.271, "c": 14.355, "beta": 111.28}, "sites": [["Cd", "2a", 0, -0.0322, 0], ["H", "4c", 0.0182, 0.5575, 0.8891], ["H", "4c", 0.0594, 0.593, 0.3642], ["H", "4c", 0.0604, 0.2828, 0.7586], ["H", "4c", 0.1528, 0.6731, 0.9273], ["H", "4c", 0.1275, 0.9809, 0.3099], ["H", "4c", 0.1662, 0.922, 0.7832], ["H", "4c", 0.2121, 0.106, 0.8942], ["H", "4c", 0.25, 0.791, 0.5644], ["C", "4c", 0.0355, 0.5706, 0.6484], ["C", "4c", 0.0887, 0.7137, 0.5942], ["C", "4c", 0.1034, 0.3941, 0.7177], ["C", "4c", 0.1676, 0.3091, 0.1079], ["C", "4c", 0.2101, 0.6825, 0.6085], ["C", "4c", 0.2248, 0.3619, 0.7315], ["C", "4c", 0.2218, 1.0086, 0.322], ["C", "4c", 0.2437, 0.0139, 0.8398], ["O", "4c", 0.0655, 0.2975, 0.1151], ["O", "4c", 0.0666, 0.7128, 0.9105], ["O", "4c", 0.0809, 0.0595, 0.4639], ["O", "4c", 0.2003, 0.1497, 0.057], ["O", "4c", 0.2013, 0.6906, 0.2043], ["S", "2b", 0, 0.922, 0.5]], "relaxed_in": "r²SCAN+rVV10", "starting_structure": "a measured one from the Crystallography Open Database"}, "ground_state": {"method": "r²SCAN+rVV10", "program": "our DFT code", "energy_above_hull_meV_per_atom": 216, "magnetic_order": "none"}, "notes_on_the_results": {"notes": ["The remaining notes are on the crystal's structure and ground state.", "Its volume ends 5% smaller than in the measured structure from which it began. The calculation leaves out thermal and zero-point expansion."]}, "run_times": {"this_property": ["Our DFT code, r²SCAN+rVV10 single point with Bader charges (44 atoms, 120 k-points): 91 s on 16 vCPUs (Intel Xeon)."]}}